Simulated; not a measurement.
{"formula": "LaPtBi", "space_group": "P6_3mc", "property": "band gap", "method": {"name": "HSE06, without phonons or spin–orbit coupling, but for the values that name the coupling", "program": "dft", "known_error": "In our tests HSE06 closed several narrow gaps, of up to 0.3 eV, and an optical one of 0.75 eV. A zero can also be false where the real crystal has a lower symmetry."}, "values": {"band_gap_eV": 0.0, "band_gap_with_spin_orbit_eV": 0.0}, "structure": {"cell": {"a": 4.702, "c": 8.171}, "sites": [["La", "2a", 0, 0, 0], ["Pt", "2b", "1/3", "2/3", 0.1926], ["Bi", "2b", "1/3", "2/3", 0.7636]], "relaxed_in": "r²SCAN+rVV10", "starting_structure": "a calculated one from the Alexandria database"}, "ground_state": {"method": "r²SCAN+rVV10", "program": "dft", "energy_above_hull_meV_per_atom": 68, "band_gap_eV": 0.0, "band_gap_with_spin_orbit_eV": 0.0, "magnetic_order": "none"}, "notes_on_the_results": {"notes": ["The valence and conduction bands overlap, by at least 0.40 eV.", "When HSE06 is made self-consistent with spin–orbit coupling, any gap is still under 0.05 eV.", "The remaining notes are on the crystal's structure and ground state.", "The crystal lies 68 meV per atom above another structure of this formula, one from the Materials Project in space group F-43m.", "Spin–orbit coupling takes the ground state's density of states at the Fermi level from 0.11 to 0.00 per eV per atom."]}, "run_times": {"this_property": ["HSE06 single point with band energies (6 atoms, 144 k-points, bands at 4 k-points): 34 s on 16 vCPUs (Intel Xeon).", "HSE06+SOC single point with band energies (6 atoms, 144 k-points, bands at 2 k-points): 5.2 min on 16 vCPUs (Intel Xeon).", "Together these used 92 vCPU-minutes."]}}